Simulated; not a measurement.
{"formula": "CsMo2O2(PO4)(P2O7)", "space_group": "P2/c", "property": "infrared spectrum", "method": {"name": "r²SCAN+U (U = 2.7 eV on Mo), from the harmonic vibrations at Γ and the Born charges, with those charges from Berry phases, and with the electronic permittivity in HSE06", "program": "dft", "known_error": "In our tests of r²SCAN on 200 measured infrared and Raman lines of 41 crystals, half of the frequencies were within 1.6% and nine in ten within 7%, soft ones worst, but no intensity was compared with a measurement; none of those tests was on a magnet."}, "notes": ["In our tests HSE06's electronic permittivity was 5% below the measured one in MnO, and 7 to 25% below PBEsol+U's in four oxides.", "By symmetry, the optical modes are 27Ag + 30Bg, seen in Raman spectra alone; and 26Au + 28Bu, seen in infrared spectra alone.", "Only a few kinds of bond are examined in naming a mode's motion, so it may also stretch others.", "The lines are at their harmonic, transverse frequencies. Stability away from Γ wasn't calculated. Intensities are areas, averaged over directions and for a mole of the formula as it's written. A relative one has the largest as 100, and is null where symmetry forbids the line. Brackets give the direction of the field that is absorbed. Only the main shares of the kinetic energy are given.", "The remaining notes are on the crystal's structure and ground state.", "The gap in r²SCAN+U may be too narrow, but a U on Mo or W can also open a gap in a crystal that is really a metal.", "r²SCAN+U can choose the wrong magnetic order, or give one to a crystal that really has none.", "A U can give moments to a compound with one d electron that really has none, as it does the metal SrVO₃, and VO₂, whose ions really pair."], "caution": "Some of these results are doubtful; see the notes after them.", "structure": {"cell": {"a": 7.66, "b": 8.481, "c": 9.033, "beta": 101.32}, "sites": [["Cs", "2e", 0, 0.2016, 0.25], ["Mo", "4g", 0.2842, 0.2339, 0.9309], ["P", "2f", 0.5, 0.0462, 0.25], ["P", "4g", 0.3501, 0.4394, 0.6355], ["O", "2f", 0.5, 0.4649, 0.25], ["O", "4g", 0.0784, 0.1601, 0.9146], ["O", "4g", 0.2372, 0.3562, 0.7329], ["O", "4g", 0.2369, 0.4385, 0.0377], ["O", "4g", 0.3735, 0.1513, 0.14], ["O", "4g", 0.384, 0.0516, 0.8342], ["O", "4g", 0.4457, 0.3277, 0.5483]], "relaxed_in": "r²SCAN+U (U = 2.7 eV on Mo)", "starting_structure": "a calculated one from the Materials Project"}, "values": {"infrared_active_lines": 54, "strongest_line_cm-1": 1036, "its_intensity_km_per_mol": 4125, "total_intensity_km_per_mol": 18111, "highest_polar_longitudinal_frequency_cm-1": 1264, "lines": [{"frequency_cm-1": 20, "symmetry": "Bg", "relative_intensity": null, "raman_active": true, "kinetic_energy": "Cs 49%, O 47%"}, {"frequency_cm-1": 21, "symmetry": "Au (∥ b)", "relative_intensity": 0, "raman_active": false, "kinetic_energy": "Cs 79%"}, {"frequency_cm-1": 22, "symmetry": "Ag", "relative_intensity": null, "raman_active": true, "kinetic_energy": "Cs 100%"}, {"frequency_cm-1": 27, "symmetry": "Bu (⊥ b)", "relative_intensity": 0, "raman_active": false, "kinetic_energy": "Cs 78%"}, {"frequency_cm-1": 29, "symmetry": "Bg", "relative_intensity": null, "raman_active": true, "kinetic_energy": "Cs 53%, O 41%"}, {"frequency_cm-1": 65, "symmetry": "Bg", "relative_intensity": null, "raman_active": true, "kinetic_energy": "Cs 92%"}, {"frequency_cm-1": 71, "symmetry": "Bu (⊥ b)", "relative_intensity": 1, "raman_active": false, "kinetic_energy": "Cs 77%"}, {"frequency_cm-1": 82, "symmetry": "Bg", "relative_intensity": null, "raman_active": true, "kinetic_energy": "O 72%, Mo 17%"}, {"frequency_cm-1": 92, "symmetry": "Ag", "relative_intensity": null, "raman_active": true, "kinetic_energy": "O 81%, Mo 17%"}, {"frequency_cm-1": 97, "symmetry": "Bu (⊥ b)", "relative_intensity": 0, "raman_active": false, "kinetic_energy": "O 89%"}, {"frequency_cm-1": 116, "symmetry": "Bg", "relative_intensity": null, "raman_active": true, "kinetic_energy": "O 55%, Mo 34%"}, {"frequency_cm-1": 116, "symmetry": "Bu (⊥ b)", "relative_intensity": 0, "raman_active": false, "kinetic_energy": "O 61%, Mo 31%"}, {"frequency_cm-1": 125, "symmetry": "Bg", "relative_intensity": null, "raman_active": true, "kinetic_energy": "O 60%, Mo 26%"}, {"frequency_cm-1": 126, "symmetry": "Au (∥ b)", "relative_intensity": 0, "raman_active": false, "kinetic_energy": "O 48%, Mo 46%"}, {"frequency_cm-1": 129, "symmetry": "Bu (⊥ b)", "relative_intensity": 0, "raman_active": false, "kinetic_energy": "O 61%, P 27%"}, {"frequency_cm-1": 138, "symmetry": "Bg", "relative_intensity": null, "raman_active": true, "kinetic_energy": "O 50%, Mo 39%"}, {"frequency_cm-1": 140, "symmetry": "Bg", "relative_intensity": null, "raman_active": true, "kinetic_energy": "O 64%, P 34%"}, {"frequency_cm-1": 142, "symmetry": "Ag", "relative_intensity": null, "raman_active": true, "kinetic_energy": "O 49%, Mo 34%, P 17%"}, {"frequency_cm-1": 149, "symmetry": "Bu (⊥ b)", "relative_intensity": 0, "raman_active": false, "kinetic_energy": "O 92%"}, {"frequency_cm-1": 151, "symmetry": "Au (∥ b)", "relative_intensity": 0, "raman_active": false, "kinetic_energy": "O 83%"}, {"frequency_cm-1": 153, "symmetry": "Ag", "relative_intensity": null, "raman_active": true, "kinetic_energy": "O 61%, P 24%, Mo 15%"}, {"frequency_cm-1": 157, "symmetry": "Ag", "relative_intensity": null, "raman_active": true, "kinetic_energy": "O 82%"}, {"frequency_cm-1": 174, "symmetry": "Bg", "relative_intensity": null, "raman_active": true, "kinetic_energy": "O 72%, Mo 18%"}, {"frequency_cm-1": 181, "symmetry": "Ag", "relative_intensity": null, "raman_active": true, "kinetic_energy": "Mo 66%, O 34%"}, {"frequency_cm-1": 185, "symmetry": "Au (∥ b)", "relative_intensity": 0, "raman_active": false, "kinetic_energy": "O 92%"}, {"frequency_cm-1": 187, "symmetry": "Bu (⊥ b)", "relative_intensity": 0, "raman_active": false, "kinetic_energy": "O 90%"}, {"frequency_cm-1": 187, "symmetry": "Au (∥ b)", "relative_intensity": 0, "raman_active": false, "kinetic_energy": "O 78%, Mo 19%"}, {"frequency_cm-1": 199, "symmetry": "Ag", "relative_intensity": null, "raman_active": true, "kinetic_energy": "O 88%"}, {"frequency_cm-1": 203, "symmetry": "Bg", "relative_intensity": null, "raman_active": true, "kinetic_energy": "O 62%, Mo 25%"}, {"frequency_cm-1": 216, "symmetry": "Au (∥ b)", "relative_intensity": 3, "raman_active": false, "kinetic_energy": "O 77%, Mo 18%"}, {"frequency_cm-1": 216, "symmetry": "Bu (⊥ b)", "relative_intensity": 2, "raman_active": false, "kinetic_energy": "O 69%, Mo 25%"}, {"frequency_cm-1": 223, "symmetry": "Bu (⊥ b)", "relative_intensity": 3, "raman_active": false, "kinetic_energy": "O 83%"}, {"frequency_cm-1": 224, "symmetry": "Au (∥ b)", "relative_intensity": 0, "raman_active": false, "kinetic_energy": "O 61%, Mo 29%"}, {"frequency_cm-1": 228, "symmetry": "Bg", "relative_intensity": null, "raman_active": true, "kinetic_energy": "O 91%"}, {"frequency_cm-1": 237, "symmetry": "Ag", "relative_intensity": null, "raman_active": true, "kinetic_energy": "O 85%"}, {"frequency_cm-1": 237, "symmetry": "Au (∥ b)", "relative_intensity": 0, "raman_active": false, "kinetic_energy": "O 74%, Mo 17%"}, {"frequency_cm-1": 241, "symmetry": "Bu (⊥ b)", "relative_intensity": 1, "raman_active": false, "kinetic_energy": "O 86%"}, {"frequency_cm-1": 253, "symmetry": "Ag", "relative_intensity": null, "raman_active": true, "kinetic_energy": "O 63%, Mo 34%"}, {"frequency_cm-1": 254, "symmetry": "Bg", "relative_intensity": null, "raman_active": true, "kinetic_energy": "O 79%"}, {"frequency_cm-1": 261, "symmetry": "Bg", "relative_intensity": null, "raman_active": true, "kinetic_energy": "O 58%, Mo 36%"}, {"frequency_cm-1": 263, "symmetry": "Bu (⊥ b)", "relative_intensity": 2, "raman_active": false, "kinetic_energy": "O 67%, Mo 31%"}, {"frequency_cm-1": 270, "symmetry": "Au (∥ b)", "relative_intensity": 2, "raman_active": false, "kinetic_energy": "O 68%, Mo 30%"}, {"frequency_cm-1": 273, "symmetry": "Ag", "relative_intensity": null, "raman_active": true, "kinetic_energy": "O 67%, Mo 23%"}, {"frequency_cm-1": 280, "symmetry": "Bg", "relative_intensity": null, "raman_active": true, "kinetic_energy": "O 76%, Mo 18%"}, {"frequency_cm-1": 281, "symmetry": "Ag", "relative_intensity": null, "raman_active": true, "kinetic_energy": "O 71%, Mo 23%"}, {"frequency_cm-1": 287, "symmetry": "Bu (⊥ b)", "relative_intensity": 5, "raman_active": false, "kinetic_energy": "O 55%, Mo 35%"}, {"frequency_cm-1": 303, "symmetry": "Au (∥ b)", "relative_intensity": 3, "raman_active": false, "kinetic_energy": "O 78%"}, {"frequency_cm-1": 313, "symmetry": "Ag", "relative_intensity": null, "raman_active": true, "kinetic_energy": "O 85%"}, {"frequency_cm-1": 322, "symmetry": "Bg", "relative_intensity": null, "raman_active": true, "kinetic_energy": "O 82%"}, {"frequency_cm-1": 323, "symmetry": "Au (∥ b)", "relative_intensity": 10, "raman_active": false, "kinetic_energy": "O 63%, Mo 30%"}, {"frequency_cm-1": 327, "symmetry": "Bu (⊥ b)", "relative_intensity": 0, "raman_active": false, "kinetic_energy": "O 85%"}, {"frequency_cm-1": 343, "symmetry": "Bu (⊥ b)", "relative_intensity": 25, "raman_active": false, "kinetic_energy": "O 72%, Mo 26%"}, {"frequency_cm-1": 347, "symmetry": "Au (∥ b)", "relative_intensity": 5, "raman_active": false, "kinetic_energy": "O 84%"}, {"frequency_cm-1": 350, "symmetry": "Bg", "relative_intensity": null, "raman_active": true, "kinetic_energy": "O 78%"}, {"frequency_cm-1": 356, "symmetry": "Bu (⊥ b)", "relative_intensity": 6, "raman_active": false, "kinetic_energy": "O 94%"}, {"frequency_cm-1": 374, "symmetry": "Ag", "relative_intensity": null, "raman_active": true, "kinetic_energy": "O 90%"}, {"frequency_cm-1": 378, "symmetry": "Bg", "relative_intensity": null, "raman_active": true, "kinetic_energy": "O 89%"}, {"frequency_cm-1": 382, "symmetry": "Au (∥ b)", "relative_intensity": 9, "raman_active": false, "kinetic_energy": "O 89%"}, {"frequency_cm-1": 386, "symmetry": "Ag", "relative_intensity": null, "raman_active": true, "kinetic_energy": "O 71%, P 17%"}, {"frequency_cm-1": 398, "symmetry": "Ag", "relative_intensity": null, "raman_active": true, "kinetic_energy": "O 91%"}, {"frequency_cm-1": 399, "symmetry": "Au (∥ b)", "relative_intensity": 3, "raman_active": false, "kinetic_energy": "O 93%"}, {"frequency_cm-1": 413, "symmetry": "Ag", "relative_intensity": null, "raman_active": true, "kinetic_energy": "O 96%"}, {"frequency_cm-1": 419, "symmetry": "Au (∥ b)", "relative_intensity": 0, "raman_active": false, "kinetic_energy": "O 86%"}, {"frequency_cm-1": 465, "symmetry": "Bg", "relative_intensity": null, "raman_active": true, "kinetic_energy": "O 89%"}, {"frequency_cm-1": 477, "symmetry": "Bu (⊥ b)", "relative_intensity": 2, "raman_active": false, "kinetic_energy": "O 86%"}, {"frequency_cm-1": 479, "symmetry": "Ag", "relative_intensity": null, "raman_active": true, "kinetic_energy": "O 83%"}, {"frequency_cm-1": 486, "symmetry": "Au (∥ b)", "relative_intensity": 1, "raman_active": false, "kinetic_energy": "O 77%, P 19%"}, {"frequency_cm-1": 504, "symmetry": "Bg", "relative_intensity": null, "raman_active": true, "kinetic_energy": "O 63%, P 36%"}, {"frequency_cm-1": 511, "symmetry": "Bu (⊥ b)", "relative_intensity": 1, "raman_active": false, "kinetic_energy": "O 70%, P 28%"}, {"frequency_cm-1": 533, "symmetry": "Bu (⊥ b)", "relative_intensity": 4, "raman_active": false, "kinetic_energy": "O 57%, P 40%"}, {"frequency_cm-1": 539, "symmetry": "Bu (⊥ b)", "relative_intensity": 2, "raman_active": false, "kinetic_energy": "O 56%, P 39%"}, {"frequency_cm-1": 541, "symmetry": "Ag", "relative_intensity": null, "raman_active": true, "kinetic_energy": "O 65%, P 33%"}, {"frequency_cm-1": 545, "symmetry": "Au (∥ b)", "relative_intensity": 0, "raman_active": false, "kinetic_energy": "O 70%, P 28%"}, {"frequency_cm-1": 553, "symmetry": "Bg", "relative_intensity": null, "raman_active": true, "kinetic_energy": "O 57%, P 37%"}, {"frequency_cm-1": 568, "symmetry": "Bg", "relative_intensity": null, "raman_active": true, "kinetic_energy": "O 69%, P 29%"}, {"frequency_cm-1": 580, "symmetry": "Au (∥ b)", "relative_intensity": 0, "raman_active": false, "kinetic_energy": "O 55%, P 39%"}, {"frequency_cm-1": 580, "symmetry": "Ag", "relative_intensity": null, "raman_active": true, "kinetic_energy": "O 57%, P 36%"}, {"frequency_cm-1": 598, "symmetry": "Bu (⊥ b)", "relative_intensity": 8, "raman_active": false, "kinetic_energy": "O 70%, P 27%"}, {"frequency_cm-1": 601, "symmetry": "Bg", "relative_intensity": null, "raman_active": true, "kinetic_energy": "O 71%, P 27%"}, {"frequency_cm-1": 626, "symmetry": "Bu (⊥ b)", "relative_intensity": 2, "raman_active": false, "kinetic_energy": "O 57%, P 39%"}, {"frequency_cm-1": 632, "symmetry": "Bg", "relative_intensity": null, "raman_active": true, "kinetic_energy": "O 57%, P 36%"}, {"frequency_cm-1": 633, "symmetry": "Au (∥ b)", "relative_intensity": 0, "raman_active": false, "kinetic_energy": "O 75%, P 24%"}, {"frequency_cm-1": 640, "symmetry": "Ag", "relative_intensity": null, "raman_active": true, "kinetic_energy": "O 77%, P 21%"}, {"frequency_cm-1": 796, "symmetry": "Ag", "relative_intensity": null, "raman_active": true, "kinetic_energy": "O 54%, P 45%", "motion": "stretches P–O"}, {"frequency_cm-1": 803, "symmetry": "Au (∥ b)", "relative_intensity": 3, "raman_active": false, "kinetic_energy": "O 56%, P 44%", "motion": "stretches P–O"}, {"frequency_cm-1": 908, "symmetry": "Bu (⊥ b)", "relative_intensity": 8, "raman_active": false, "kinetic_energy": "O 78%, P 22%", "motion": "stretches P–O"}, {"frequency_cm-1": 909, "symmetry": "Bg", "relative_intensity": null, "raman_active": true, "kinetic_energy": "O 78%, P 22%", "motion": "stretches P–O"}, {"frequency_cm-1": 970, "symmetry": "Bu (⊥ b)", "relative_intensity": 43, "raman_active": false, "kinetic_energy": "O 84%"}, {"frequency_cm-1": 978, "symmetry": "Bg", "relative_intensity": null, "raman_active": true, "kinetic_energy": "O 84%"}, {"frequency_cm-1": 982, "symmetry": "Au (∥ b)", "relative_intensity": 2, "raman_active": false, "kinetic_energy": "O 84%"}, {"frequency_cm-1": 1000, "symmetry": "Ag", "relative_intensity": null, "raman_active": true, "kinetic_energy": "O 84%"}, {"frequency_cm-1": 1025, "symmetry": "Bu (⊥ b)", "relative_intensity": 64, "raman_active": false, "kinetic_energy": "O 75%, P 25%", "motion": "stretches P–O"}, {"frequency_cm-1": 1027, "symmetry": "Bg", "relative_intensity": null, "raman_active": true, "kinetic_energy": "O 92%", "motion": "stretches P–O"}, {"frequency_cm-1": 1032, "symmetry": "Ag", "relative_intensity": null, "raman_active": true, "kinetic_energy": "O 66%, P 34%", "motion": "stretches P–O"}, {"frequency_cm-1": 1032, "symmetry": "Bu (⊥ b)", "relative_intensity": 25, "raman_active": false, "kinetic_energy": "O 87%", "motion": "stretches P–O"}, {"frequency_cm-1": 1034, "symmetry": "Bg", "relative_intensity": null, "raman_active": true, "kinetic_energy": "O 67%, P 32%", "motion": "stretches P–O"}, {"frequency_cm-1": 1036, "symmetry": "Au (∥ b)", "relative_intensity": 100, "raman_active": false, "kinetic_energy": "O 65%, P 34%", "motion": "stretches P–O"}, {"frequency_cm-1": 1069, "symmetry": "Bu (⊥ b)", "relative_intensity": 30, "raman_active": false, "kinetic_energy": "O 62%, P 38%", "motion": "stretches P–O"}, {"frequency_cm-1": 1069, "symmetry": "Bg", "relative_intensity": null, "raman_active": true, "kinetic_energy": "O 66%, P 34%", "motion": "stretches P–O"}, {"frequency_cm-1": 1074, "symmetry": "Ag", "relative_intensity": null, "raman_active": true, "kinetic_energy": "O 65%, P 35%", "motion": "stretches P–O"}, {"frequency_cm-1": 1077, "symmetry": "Au (∥ b)", "relative_intensity": 5, "raman_active": false, "kinetic_energy": "O 81%, P 19%", "motion": "stretches P–O"}, {"frequency_cm-1": 1079, "symmetry": "Bu (⊥ b)", "relative_intensity": 3, "raman_active": false, "kinetic_energy": "O 63%, P 37%", "motion": "stretches P–O"}, {"frequency_cm-1": 1080, "symmetry": "Ag", "relative_intensity": null, "raman_active": true, "kinetic_energy": "O 83%, P 17%", "motion": "stretches P–O"}, {"frequency_cm-1": 1091, "symmetry": "Au (∥ b)", "relative_intensity": 10, "raman_active": false, "kinetic_energy": "O 93%", "motion": "stretches P–O"}, {"frequency_cm-1": 1102, "symmetry": "Ag", "relative_intensity": null, "raman_active": true, "kinetic_energy": "O 90%", "motion": "stretches P–O"}, {"frequency_cm-1": 1108, "symmetry": "Au (∥ b)", "relative_intensity": 0, "raman_active": false, "kinetic_energy": "O 66%, P 33%", "motion": "stretches P–O"}, {"frequency_cm-1": 1112, "symmetry": "Bg", "relative_intensity": null, "raman_active": true, "kinetic_energy": "O 60%, P 40%", "motion": "stretches P–O"}, {"frequency_cm-1": 1132, "symmetry": "Ag", "relative_intensity": null, "raman_active": true, "kinetic_energy": "O 63%, P 36%", "motion": "stretches P–O"}, {"frequency_cm-1": 1208, "symmetry": "Bg", "relative_intensity": null, "raman_active": true, "kinetic_energy": "O 64%, P 35%", "motion": "stretches P–O"}, {"frequency_cm-1": 1209, "symmetry": "Bu (⊥ b)", "relative_intensity": 38, "raman_active": false, "kinetic_energy": "O 65%, P 35%", "motion": "stretches P–O"}, {"frequency_cm-1": 1221, "symmetry": "Au (∥ b)", "relative_intensity": 5, "raman_active": false, "kinetic_energy": "O 63%, P 37%", "motion": "stretches P–O"}]}, "ground_state": {"method": "r²SCAN+U", "program": "dft", "energy_above_hull_meV_per_atom": 0, "magnetic_order": "antiferromagnetic"}, "notes_on_the_results": {"notes": ["The Born charges, as means over directions and each element's atoms, are 1.39 for Cs, 5.02 for Mo, 4.10 for P and −1.82 for O. A line's dipole needn't follow from the mean Born charges, since their principal values run from 1.18 to 1.69 for Cs, from 2.66 to 5.11 for P and from −4.23 to −0.76 for O.", "The lowest vibration at Γ, at 20 cm⁻¹, is too near zero to tell whether the crystal would distort."]}, "run_times": {"this_property": ["r²SCAN+U finite-difference Γ-point phonons with their ground state (38 atoms, 36 k-points, spin-polarised): 94 min on 16 vCPUs (Intel Xeon).", "r²SCAN+U single point with Berry-phase polarisation, 58 runs (38 atoms, 4×4×4 k-mesh, spin-polarised): 47 s to 2.7 min each on 16 vCPUs, summing to 98 min.", "HSE06 single point (38 atoms, 12 k-points, spin-polarised): 11 min on 16 vCPUs (Intel Xeon).", "HSE06 DFPT permittivity and Born charges with their ground state (38 atoms, 12 k-points, further k-points of its own for the field's response, spin-polarised): 15 min on 32 vCPUs (Intel Xeon).", "Together these used 62 vCPU-hours."]}}